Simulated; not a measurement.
{"formula": "Cs2LaGdS4", "space_group": "P-3m1", "property": "relaxed structure and formation energy", "method": {"name": "r²SCAN+rVV10", "program": "dft"}, "notes": ["A learned potential took the relaxation's first steps, and DFT finished it. No distortion of lower symmetry was looked for, except any that an order of spins or orbitals brings, so the crystal may be unstable against one.", "The hull is built from a list of measured and predicted phases of these elements, in the same method. Most of those were relaxed by a learned potential and then loosely by DFT, which in a few left the potential's cell as it was.", "A label such as S1 counts that element's sites, in the structure's order.", "Our list of phases has no other structure of this formula, so none was compared.", "Its gap is called direct or indirect in the zone of the magnetic cell, which is twice as large as the crystal's primitive cell and folds its bands.", "The gap in r²SCAN+rVV10 is typically 20 to 30% too narrow, by our tests.", "r²SCAN+rVV10 can choose the wrong magnetic order, or give one to a crystal that really has none."], "structure": {"cell": {"a": 4.204, "c": 16.055}, "sites": [["Cs", "2d", "1/3", "2/3", 0.254], ["La", "1a", 0, 0, 0], ["Gd", "1b", 0, 0, 0.5], ["S", "2d", "1/3", "2/3", 0.5896], ["S", "2d", "1/3", "2/3", 0.9022]], "relaxed_in": "r²SCAN+rVV10", "before_relaxation": {"source": "a calculated one from the Open Quantum Materials Database", "space_group": "P-3m1", "cell": {"a": 4.234, "c": 16.113}, "sites": [["Cs", "2d", "1/3", "2/3", 0.2526], ["La", "1a", 0, 0, 0], ["Gd", "1b", 0, 0, 0.5], ["S", "2d", "1/3", "2/3", 0.5892], ["S", "2d", "1/3", "2/3", 0.9029]]}}, "values": {"formation_energy_eV_per_atom": -2.158, "energy_above_hull_meV_per_atom": 9, "cohesive_energy_eV_per_atom": 4.96, "band_gap_eV": 2.63, "gap_is_direct": true, "least_direct_gap_eV": 2.63, "density_g_per_cm3": 4.66, "volume_Å3_per_atom": 30.72, "magnetic_order": "antiferromagnetic", "kind_of_order_is_decided_in_this_method": true, "net_moment_μB_per_formula_unit": 0.0, "dimensions_of_bonding": 3, "is_polar": false, "nearest_neighbours_Å": {"Gd–S": 2.82, "La–S": 2.89, "Cs–S": 3.49}, "neighbours": {"Cs": "6 S at 3.49 Å [CsS₆ trigonal prism]", "La": "6 S at 2.89 Å [LaS₆ octahedron, angles 87 to 93°]", "Gd": "6 S at 2.82 Å [GdS₆ octahedron, angles 84 to 96°]", "S1": "3 Gd at 2.82 Å and 3 Cs at 3.49 Å", "S2": "3 La at 2.89 Å and 3 Cs at 3.49 Å"}, "lowest_mixture_of_other_formulas": [{"formula": "CsGdS2", "space_group": "P6_3/mmc", "share_of_atoms": 0.5, "formation_energy_eV_per_atom": -2.139}, {"formula": "CsLaS2", "space_group": "P6_3/mmc", "share_of_atoms": 0.5, "formation_energy_eV_per_atom": -2.196, "structure_is_by_analogy": true}], "energy_above_that_mixture_meV_per_atom": 9}, "notes_on_the_results": {"notes": ["Through its 6 S, La shares edges with 6 La. Through its 6 S, Gd shares edges with 6 Gd. That count leaves out Cs.", "The formation energy is relative to bcc Cs, double hcp La, ferromagnetic hcp Gd and orthorhombic S₈."], "on_the_method": {"known_error": "On compounds with a large volume per atom in our tests, it missed measured formation enthalpies by 0.06 eV per atom and volumes by 1.7% on average. Its competing phases and elements may have used any of our builds. Put on one zero, their energies agreed within 0.13 meV per atom in nine of ten, but about one magnetic run in fifty ended in another state."}}, "run_times": {"relaxation_and_ground_state": ["The learned potential PET-OMat, first guess at the structure, which DFT may not use (8 atoms): 11 s on 4 vCPUs (AMD EPYC).", "r²SCAN+rVV10 single point, 5 runs (spin-polarised): from 17 s (8 atoms, 72 k-points) to 32 s (8 atoms, 225 k-points) on 4 vCPUs (Intel Xeon), summing to 1.9 min.", "r²SCAN+rVV10 single point, 5 runs (spin-polarised): from 9 s (16 atoms, 36 k-points, light settings) to 37 s (16 atoms, 144 k-points) on 16 vCPUs (Intel Xeon), summing to 97 s.", "r²SCAN+rVV10 relaxation (8 atoms, 72 k-points, spin-polarised, 4 steps): 13 s on 16 vCPUs (Intel Xeon).", "r²SCAN+rVV10 single point with band energies, 2 runs (16 atoms, 144 k-points, spin-polarised): 32 s (bands at 33 k-points) and 67 s (bands at 50 k-points) on 16 vCPUs (Intel Xeon).", "Together these used 64 vCPU-minutes."]}}